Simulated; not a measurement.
{"property": "formation energy and charge levels of a defect in a 2D semiconductor or insulator", "host": "monolayer GaS (GaSe type)", "formula": "GaS", "defect": "Pt on a site of S", "symbol": "Pt_S", "series": ["Atoms on a site of S, in monolayer GaS, with what is put in changing", "Monolayers with Pt on the site of an anion, with the host changing"], "method": "Plane-wave PAW DFT in our DFT code, on a free-standing monolayer that repeats only in its plane, with no symmetry and no vibrations. r²SCAN+rVV10 made 60 rough relaxations in a cell of 48 sites at one k-point, from different sites, remade bonds, random moves and net spins, and from the lowest neutral shapes among 120 relaxations in a learned potential. The search had no starts from the learned potential PET-MAD. In 3,051 other cases its starts gave a neutral form over 0.1 eV (4% of a typical gap) below the other first starts' in 1.0%, and such a form of another defect in 2.4%. That test covered only neutral states. r²SCAN+rVV10 relaxed the lowest few at each charge in the main cell of 144 sites at Γ, and HSE06, which has no dispersion here, relaxed the lowest few of those, and each charge's shape at the next. r²SCAN+rVV10 also tried HSE06's lowest. rev-vdW-DF2 relaxed only r²SCAN+rVV10's lowest, or failing that HSE06's. Each of these three functionals has its own lattice, which is held. Forces were brought under 0.025 eV/Å. The charges from −2 to +2 were tried. The screened hybrid is a single point on HSE06's structure. It is r²SCAN with a share of exact exchange that follows the sheet's calculated screening, from 15% at short range to 100% at long range. Spin–orbit coupling is only in the values that name it, which are single points with any moment along the normal. Each listed charge's lowest state in the main cell was tested by our DFT code's search for lower electronic states. A charged cell is corrected to a lone defect by our own form of the dielectric-slab correction (after Komsa and others, Phys. Rev. X 4, 031044), with r²SCAN+rVV10's static polarisabilities and the far atoms' potentials.", "lab_check_and_known_error": "This kind missed its lab check for levels, sites and ionisation energies, and passed it for the type of doping. The levels were measured by tunnelling in Mo and W dichalcogenides on substrates, while these sheets are free, and are themselves uncertain by 0.1 to 0.35 eV. With spin–orbit shifts added, HSE06's one-electron levels missed 21 measured depths by 0.30 eV on average (14% of the gap, against a mark of 10%), mostly by being shallower, and ordered 87% of clearly different pairs rightly. Its charge transition levels missed 12 by 0.29 eV (15%), the screened hybrid's by 0.27 (14%), and both ordered only 55% rightly. HSE06 had the measured type of doping in 24 of 26 cases, and the site, shape or spin in 10 of 14, some of them measured on thicker crystals, and two hosts' ionisation energies missed by 3% on average. Before doubtful measurements were set aside those were 25 of 29, 10 of 15 and, for three hosts, 6%. No formation energy was checked against a measurement. In r²SCAN+rVV10, and mostly in Mo and W dichalcogenides, a cell about twice as large moved formation energies and levels by 0.02 eV on average (under 1% of the mean energy or gap), though a shallow carrier's can move by 0.2. In that functional VASP repeated 49 formation energies to 0.02 eV on average (0.7% of their mean size), and 99 levels to under 0.01 eV (0.3% of the gap). In 59 cases from across this kind, a search with three times the starts found an HSE06 state that was over 0.1 eV lower (4% of a typical gap) at 10 of 195 charges, by up to 0.85 eV, though at none in a Mo or W dichalcogenide.", "definitions": "A defect counts as named while its guests stay near their sites and no other atom leaves its own by most of a bond. Other defects of the same atoms, such as swaps, weren't searched in full. Charge transition levels are thermodynamic, between the lowest shapes and spins found at each charge, and include the weakly screened energy of charging a sheet in vacuum. Of the band gaps, only the screened hybrid's and G₀W₀'s have that energy too, so a level just beyond another method's edge (a negative depth) can be inside a free sheet's gap. The screened hybrid's depths can be a few tenths of an eV too large, as its gap is mostly wider than G₀W₀'s and lacks spin–orbit coupling. A substrate or a dielectric would narrow the gap, and make donors and acceptors shallower. A carrier spreads over the cell if its mean weight on the outer half of the atoms is over 60% of that on all. A charge that is only such a carrier isn't counted, and a method that doesn't hold a charge has no value for its levels. A defect that is positive at mid-gap acts as a donor, and one that is negative as an acceptor, while a neutral one may still be a deep trap. There two charges are given where a level lies within 0.1 eV, and a neutral defect's spread carrier counts as given up. The screening length is 2π times the in-plane polarisability. One-electron levels are Kohn–Sham eigenvalues above that method's valence band, aligned by the far atoms with no charge correction. They're among the ten bands on either side of the last filled one, less those that spread over the cell. Without spin or spin–orbit coupling each holds two electrons. HSE06's solid reservoirs have r²SCAN+rVV10's cells, which are scaled to its own minimum unless they hold layers, chains or molecules. In a limit that is rich in one of the host's elements, the monolayer sets the other's, and no further compound is considered. A method in which the monolayer is unstable against its elements has no such limits. Heights count from the bent sheet, and nearest atoms are in Å from the defect's middle, with z along the normal. Moments are Hirshfeld's. A small v is a vacancy.", "notes": ["HSE06 suits metals poorly, so its formation energies that rest on metallic Pt are less sure, though the levels don't rest on that. In HSE06, r²SCAN+rVV10 and rev-vdW-DF2 that metal has a cohesion of about 4.9, 6.1 and 5.9 eV an atom.", "In HSE06 and r²SCAN+rVV10 neutral Pt_S is metastable, since the same atoms are lower as another defect, which is described at the end. No barrier between them was calculated, and no other neutral value is of that form.", "In HSE06 the level to the charge +2 lies well inside the valence band, and isn't listed.", "In r²SCAN+rVV10 the level to the charge -2 lies well inside the conduction band, and isn't listed.", "In the screened hybrid the charge +1 isn't listed as stable, since it's the lowest only at Fermi levels where the perfect sheet itself traps carriers, or within 0.05 eV of those.", "In HSE06 the charge -1 is stable over less than 0.15 eV, which is within the method's error."], "host_values": {"lattice_constants_Å": {"HSE06": [3.598], "r²SCAN+rVV10": [3.577], "rev-vdW-DF2": [3.61]}, "bonds_in_HSE06_Å": {"Ga–S": [2.33], "Ga–Ga": [2.46]}, "band_gap_eV": {"HSE06": 3.24, "screened hybrid": 4.29, "r²SCAN+rVV10": 2.81, "rev-vdW-DF2": 2.43, "r²SCAN+rVV10 with spin–orbit coupling": 2.8, "G₀W₀ from r²SCAN, on HSE06's structure": 4.25}, "valence_band_from_the_vacuum_eV": {"HSE06": -6.78, "screened hybrid": -7.34, "r²SCAN+rVV10": -6.49, "rev-vdW-DF2": -6.45, "r²SCAN+rVV10 with spin–orbit coupling": -6.49}, "static_screening_length_in_r²SCAN+rVV10_Å": 32.8, "carriers_trapped_by_the_perfect_sheet": {"about": "In the same cells and methods, the sheet with no defect was searched for a pair of holes or of electrons that traps itself, from joined atoms and broken bonds, and in HSE06 for a single carrier, from a few distortions. A positive depth means that they are lower trapped than in the band, and a negative one that the state is metastable. No barrier to trapping was calculated, and none of this was checked against a measurement.", "states": [{"carriers": "two electrons", "structure_in_HSE06": "Of the host's atoms, these have drawn together: Ga–Ga from 4.36 to 2.71 Å. Of the host's atoms, these have drawn apart: Ga–S from 2.33 to 3.26 Å and Ga–S from 2.33 to 3.27 Å.", "transition": "(0/-2)", "below_the_conduction_band_eV": {"HSE06": -0.64, "screened hybrid": -0.13, "r²SCAN+rVV10": -0.77}}, {"carriers": "a hole", "structure_in_HSE06": "No bond is made or broken. The largest moment is 0.12 μB, on Ga.", "transition": "(+1/0)", "above_the_valence_band_eV": {"HSE06": -0.27, "screened hybrid": 0.25}}, {"carriers": "two holes", "structure_in_HSE06": "Of the host's atoms, these have drawn apart: Ga–Ga from 2.46 to 4.32 Å.", "transition": "(+2/0)", "above_the_valence_band_eV": {"HSE06": -0.43, "screened hybrid": 0.01, "r²SCAN+rVV10": -0.83}}]}, "formation_energy_eV_per_formula_unit": {"HSE06": -1.55, "r²SCAN+rVV10": -1.46, "rev-vdW-DF2": -1.28}}, "formation_energy_when_neutral_eV": {"caution": "Some of these results are doubtful; see the notes after them.", "from fcc Pt and α-S": {"HSE06": 2.01, "r²SCAN+rVV10": 2.38, "rev-vdW-DF2": 2.09}, "on the two limits": "They are lower bounds, since a guest's own compounds with the host's elements may form first, which can raise them by several eV.", "Ga-rich, with Pt from fcc Pt": {"HSE06": 0.46, "r²SCAN+rVV10": 0.91, "rev-vdW-DF2": 0.81}, "S-rich, with Pt from fcc Pt": {"HSE06": 2.01, "r²SCAN+rVV10": 2.38, "rev-vdW-DF2": 2.09}, "notes_on_the_results": {"caution": ["At the charge 0 the same atoms were 0.8 eV lower as another defect, in HSE06, which isn't counted."]}}, "charge_with_the_Fermi_level_at_mid_gap": {"HSE06": "0", "screened hybrid": "0", "r²SCAN+rVV10": "0", "rev-vdW-DF2": "0"}, "charges_stable_within_the_gap": {"HSE06": [0, -1], "screened hybrid": [0, -1]}, "charge_transition_levels": [{"transition": "(+1/0)", "caution": "Some of these results are doubtful; see the notes after them.", "from_the_vacuum_eV": {"HSE06": -7.01, "screened hybrid": -7.06, "r²SCAN+rVV10": -6.8, "rev-vdW-DF2": -6.76, "r²SCAN+rVV10 with spin–orbit coupling": -6.8}, "above_the_valence_band_eV": {"HSE06": -0.23, "screened hybrid": 0.28, "r²SCAN+rVV10": -0.31, "rev-vdW-DF2": -0.32, "r²SCAN+rVV10 with spin–orbit coupling": -0.31}, "below_the_conduction_band_eV": {"HSE06": 3.47, "screened hybrid": 4.02, "r²SCAN+rVV10": 3.12, "rev-vdW-DF2": 2.75, "r²SCAN+rVV10 with spin–orbit coupling": 3.11}, "notes_on_the_results": {"caution": ["In HSE06 and the screened hybrid the perfect sheet's own level for trapped holes is deeper than this one or within 0.2 eV of it, so in this step the defect holds them little better, if at all. At the charge 0 the same atoms were 0.8 eV lower as another defect, in HSE06, which isn't counted."]}}, {"transition": "(0/-1)", "caution": "Some of these results are doubtful; see the notes after them.", "from_the_vacuum_eV": {"HSE06": -3.61, "screened hybrid": -3.65, "r²SCAN+rVV10": -3.59, "rev-vdW-DF2": -3.81, "r²SCAN+rVV10 with spin–orbit coupling": -3.66}, "above_the_valence_band_eV": {"HSE06": 3.17, "screened hybrid": 3.68, "r²SCAN+rVV10": 2.9, "rev-vdW-DF2": 2.63, "r²SCAN+rVV10 with spin–orbit coupling": 2.83}, "below_the_conduction_band_eV": {"HSE06": 0.07, "screened hybrid": 0.61, "r²SCAN+rVV10": -0.1, "rev-vdW-DF2": -0.2, "r²SCAN+rVV10 with spin–orbit coupling": -0.03}, "notes_on_the_results": {"caution": ["At the charge 0 the same atoms were 0.8 eV lower as another defect, in HSE06, which isn't counted."]}}], "agreement_of_the_methods": "HSE06, r²SCAN+rVV10 and rev-vdW-DF2 agree on the sign of the formation energy from the elements, and span 0.37 eV, or 16% of the largest. HSE06, screened hybrid, r²SCAN+rVV10 and rev-vdW-DF2 agree on its charge at mid-gap. From the vacuum, the 4 functionals' (+1/0) levels span 0.30 eV, or 9% of HSE06's gap. From the vacuum, the 4 functionals' (0/-1) levels span 0.22 eV, or 7% of HSE06's gap.", "states": [{"charge": 1, "method": "HSE06", "net_spin_μB": 1, "structure": "One Pt lies 0.18 Å outwards from a site of S, with 3 Ga at 2.41 Å.", "largest_moments_μB": ["Pt 0.08", "S 0.07", "S 0.05", "S 0.05", "S 0.05"], "Bader_charges_e": ["Pt -0.64"], "one_electron_levels_in_the_gap_eV": {"HSE06": ["2.84 (×2): up, empty, 46% on Ga, 28% on S, 25% on Pt", "3.11: up, empty, 53% on Ga, 32% on S, 15% on Pt", "0.24: down, empty, 55% on S, 36% on Ga, 8% on Pt", "2.88 (×2): down, empty, 46% on Ga, 29% on S, 25% on Pt", "3.16: down, empty, 55% on Ga, 34% on S, 11% on Pt"], "r²SCAN+rVV10 with spin–orbit coupling": ["0.07: empty", "2.28 (×2): empty", "2.59 (×2): empty", "2.73 (×2): empty"]}, "charge_correction_eV": 0.8, "nearest_atoms": ["Pt 0.00 0.00 2.45", "Ga 0.01 -2.06 1.20", "Ga 1.79 1.02 1.19", "Ga -1.78 1.03 1.17", "S -1.78 3.10 2.26", "S -3.57 -0.01 2.26", "S 3.61 -0.01 2.22", "S 1.81 -3.13 2.21", "S -1.78 -3.13 2.24", "S 1.82 3.10 2.24"]}, {"charge": 0, "method": "HSE06", "net_spin_μB": 0, "structure": "One Pt lies 0.23 Å outwards from a site of S, with 3 Ga at 2.41 Å.", "Bader_charges_e": ["Pt -0.69"], "one_electron_levels_in_the_gap_eV": {"HSE06": ["0.05: filled, 58% on S, 36% on Ga, 6% on Pt", "3.05 (×2): empty, 48% on Ga, 29% on S, 23% on Pt"], "r²SCAN+rVV10 with spin–orbit coupling": ["0.04 (×2): filled", "2.40 (×2): empty", "2.71 (×2): empty", "2.76 (×2): empty"]}, "nearest_atoms": ["Pt 0.00 0.00 2.51", "Ga -1.75 1.01 1.20", "Ga 0.00 -2.03 1.20", "Ga 1.75 1.01 1.20", "S -1.79 3.11 2.28", "S 1.79 -3.11 2.28", "S 3.59 0.00 2.28", "S 1.79 3.11 2.28", "S -1.79 -3.11 2.28", "S -3.59 0.00 2.28"]}, {"charge": -1, "method": "HSE06", "net_spin_μB": 1, "structure": "One Pt lies 0.25 Å outwards and 0.05 Å sideways from a site of S, with 3 Ga at 2.38 Å.", "largest_moments_μB": ["Pt 0.34", "Ga 0.11", "Ga 0.07", "Ga 0.06"], "Bader_charges_e": ["Pt -0.81"], "one_electron_levels_in_the_gap_eV": {"HSE06": ["0.05: up, filled, 64% on S, 35% on Ga", "0.09: up, filled, 64% on S, 35% on Ga", "0.24: up, filled, 54% on S, 36% on Ga, 10% on Pt", "2.48: up, filled, 45% on Ga, 27% on Pt, 27% on S", "0.09 (×2): down, filled, 64% on S, 36% on Ga", "0.28: down, filled, 52% on S, 37% on Ga, 11% on Pt"], "r²SCAN+rVV10 with spin–orbit coupling": ["0.06 (×2): filled", "0.09 (×2): filled", "0.26 (×2): filled", "2.31: filled", "2.71: empty"]}, "charge_correction_eV": 0.76, "nearest_atoms": ["Pt 0.00 0.00 2.60", "Ga -1.62 1.14 1.29", "Ga 1.61 1.16 1.29", "Ga -0.02 -2.04 1.37", "S 3.52 0.07 2.31", "S -3.54 0.06 2.31"]}], "the_same_neutral_atoms_as_another_defect": {"lower_by_eV": {"HSE06": 0.78, "r²SCAN+rVV10": 0.57}, "method": "HSE06", "net_spin_μB": 0, "structure": "One Pt lies 2.01 Å inwards from a site of S, with 6 Ga at 2.36 (×3) and 2.52 (×3) Å. Of the host's atoms, these have drawn apart: Ga–Ga from 2.46 to 3.10 Å (×3)."}, "run_times": ["r²SCAN+rVV10 single point in our DFT code (48 atoms): 14 s on 4 vCPUs (AMD EPYC).", "r²SCAN+rVV10 rough relaxations of the search, up to eight in turn, in our DFT code, 16 runs (48 atoms): 29 to 1,256 s each on 4 vCPUs (AMD EPYC 9755).", "relaxations with a learned potential, and not DFT (48 atoms): 6 s on one shared H100.", "r²SCAN+rVV10 single point in our DFT code, 5 runs (144 atoms): 40 to 355 s each on 16 vCPUs (AMD EPYC, AMD EPYC 9755).", "r²SCAN+rVV10 relaxation in our DFT code, 8 runs (144 atoms): 140 to 521 s each on 16 vCPUs (AMD EPYC 9755, Intel Xeon 6975P-C).", "HSE06 single point in our DFT code (144 atoms): 14 s on one H200.", "HSE06 relaxation in our DFT code, 7 runs (144 atoms): 14 to 28 s each on one H100.", "r²SCAN+rVV10 search for a lower electronic state in our DFT code, in which at least one calculation stopped for want of memory, 2 runs (144 atoms): 472 to 522 s each on 16 vCPUs (AMD EPYC 9755).", "r²SCAN+rVV10 search for a lower electronic state in our DFT code, 2 runs (144 atoms): 17 to 21 s each on one H100.", "HSE06 search for a lower electronic state in our DFT code, 5 runs (144 atoms): 41 to 158 s each on one H100.", "screened hybrid single point in our DFT code (144 atoms): 36 s on one H200.", "screened hybrid single point with a search for a lower electronic state in our DFT code, 4 runs (144 atoms): 67 to 165 s each on one H100.", "rev-vdW-DF2 single point in our DFT code (144 atoms): 43 s on 16 vCPUs (AMD EPYC).", "rev-vdW-DF2 relaxation with a search for a lower electronic state in our DFT code, 4 runs (144 atoms): 122 to 426 s each on 16 vCPUs (AMD EPYC 9755).", "r²SCAN+rVV10 search for a lower electronic state in our DFT code, 2 runs (144 atoms): 602 to 2,058 s each on 16 vCPUs (AMD EPYC 9755).", "r²SCAN+rVV10 spin–orbit single point in our DFT code (144 atoms): 14 s on one H200.", "r²SCAN+rVV10 spin–orbit single point with a search for a lower electronic state in our DFT code, 3 runs (144 atoms): 25 to 52 s each on one H100."]}